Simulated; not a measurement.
{"formula": "LiGa(NH2)4", "space_group": "P2_1/c", "property": "electric field gradients and quadrupole couplings", "method": {"name": "r²SCAN+rVV10", "program": "dft", "known_error": "In our tests on 74 crystals, 83 quadrupole couplings of various elements lay typically 10% from the measured ones, and within 25% four times in five, though small ones can be far off."}, "notes": ["The gradients are for atoms at rest. Vzz is the tensor's principal value of largest size. A coupling is the size of eQVzz/h, for the isotope's tabulated quadrupole moment Q (Stone, IAEA, INDC(NDS)-0833, 2021). A site's number counts its element's sites in the structure's order.", "Our tests had no ²H, and no ¹⁴N in a molecule. Where water or a CH₃, NH₃ or NH₄ group turns, a measured coupling is an average, and can be far smaller.", "The remaining notes are on the crystal's structure and ground state.", "The gap in r²SCAN+rVV10 is typically 20 to 30% too narrow, by our tests."], "values": {"sites": {"Li": {"Vzz_1e21_V_per_m2": -0.041, "asymmetry": 0.68, "isotope": "7Li", "quadrupole_coupling_size_MHz": 0.039, "highest_NQR_line_MHz": 0.021}, "Ga": {"Vzz_1e21_V_per_m2": 1.3, "asymmetry": 0.49, "Vzz_axis": "at 72° to its shortest bond (to N)", "isotope": "69Ga", "quadrupole_coupling_size_MHz": 5.37, "highest_NQR_line_MHz": 2.79}, "N1": {"Vzz_1e21_V_per_m2": -6.8, "asymmetry": 0.6, "isotope": "14N", "quadrupole_coupling_size_MHz": 3.36, "highest_NQR_line_MHz": 3.03}, "N2": {"Vzz_1e21_V_per_m2": -6.63, "asymmetry": 0.63, "isotope": "14N", "quadrupole_coupling_size_MHz": 3.27, "highest_NQR_line_MHz": 2.97}, "N3": {"Vzz_1e21_V_per_m2": -6.54, "asymmetry": 0.62, "isotope": "14N", "quadrupole_coupling_size_MHz": 3.23, "highest_NQR_line_MHz": 2.93}, "N4": {"Vzz_1e21_V_per_m2": -6.62, "asymmetry": 0.59, "isotope": "14N", "quadrupole_coupling_size_MHz": 3.27, "highest_NQR_line_MHz": 2.94}, "H1": {"Vzz_1e21_V_per_m2": 3.59, "asymmetry": 0.11, "isotope": "2H", "quadrupole_coupling_size_MHz": 0.248, "highest_NQR_line_MHz": 0.193}, "H2": {"Vzz_1e21_V_per_m2": 3.73, "asymmetry": 0.11, "isotope": "2H", "quadrupole_coupling_size_MHz": 0.258, "highest_NQR_line_MHz": 0.201}, "H3": {"Vzz_1e21_V_per_m2": 3.83, "asymmetry": 0.1, "isotope": "2H", "quadrupole_coupling_size_MHz": 0.265, "highest_NQR_line_MHz": 0.205}, "H4": {"Vzz_1e21_V_per_m2": 3.71, "asymmetry": 0.11, "isotope": "2H", "quadrupole_coupling_size_MHz": 0.256, "highest_NQR_line_MHz": 0.199}, "H5": {"Vzz_1e21_V_per_m2": 3.8, "asymmetry": 0.11, "isotope": "2H", "quadrupole_coupling_size_MHz": 0.262, "highest_NQR_line_MHz": 0.204}, "H6": {"Vzz_1e21_V_per_m2": 3.72, "asymmetry": 0.1, "isotope": "2H", "quadrupole_coupling_size_MHz": 0.257, "highest_NQR_line_MHz": 0.2}, "H7": {"Vzz_1e21_V_per_m2": 3.77, "asymmetry": 0.11, "isotope": "2H", "quadrupole_coupling_size_MHz": 0.26, "highest_NQR_line_MHz": 0.202}, "H8": {"Vzz_1e21_V_per_m2": 3.72, "asymmetry": 0.1, "isotope": "2H", "quadrupole_coupling_size_MHz": 0.257, "highest_NQR_line_MHz": 0.199}}}, "structure": {"cell": {"a": 5.716, "b": 12.02, "c": 8.6, "beta": 128.2}, "sites": [["Li", "4e", 0.139, 0.1776, 0.0047], ["Ga", "4e", 0.3417, 0.6612, 0.9752], ["N", "4e", 0.0096, 0.5845, 0.744], ["N", "4e", 0.1815, 0.6941, 0.453], ["N", "4e", 0.3352, 0.1671, 0.5393], ["N", "4e", 0.4967, 0.6043, 0.2314], ["H", "4e", 0.0277, 0.6792, 0.305], ["H", "4e", 0.0682, 0.5116, 0.7163], ["H", "4e", 0.1454, 0.0629, 0.739], ["H", "4e", 0.2146, 0.0954, 0.4885], ["H", "4e", 0.3351, 0.6325, 0.5041], ["H", "4e", 0.3411, 0.6179, 0.2515], ["H", "4e", 0.4787, 0.0203, 0.2632], ["H", "4e", 0.428, 0.1707, 0.6854]], "relaxed_in": "r²SCAN+rVV10", "starting_structure": "a calculated one from the Materials Project"}, "ground_state": {"method": "r²SCAN+rVV10", "program": "dft", "energy_above_hull_meV_per_atom": 0, "magnetic_order": "none"}, "notes_on_the_results": {"notes": ["By Löwdin's projections, Ga's p orbital along the axis of Vzz holds 0.46 electrons, and the two across it 0.45 each on average. These counts move charge from anions to cations, so they compare only between sites with like neighbours, and to about 0.03 electron. In our tests an imbalance of under 0.2 electron followed the gradient poorly."]}, "run_times": {"this_property": ["r²SCAN+rVV10 single point with electric field gradients (56 atoms, 80 k-points): 20 s on 16 vCPUs (AMD EPYC).", "r²SCAN+rVV10 single point (56 atoms, 80 k-points): 30 s on 16 vCPUs (AMD EPYC).", "Together these used 13 vCPU-minutes."]}}